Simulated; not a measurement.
{"material": "amorphous Hf₄₆Al₃₀Si₂₄ oxide", "nominal_atomic_percent": {"Al": 10.53, "Hf": 16.14, "O": 64.91, "Si": 8.42}, "how_its_cells_were_made": "The learned potential PET-MAD-S 1.6 cooled 6 melts of about 99 atoms (starting temperature 3900 to 4500 K) at 86 to 99 K/ps, with its pressure corrected to DFT's, to 45% of their starting temperature, and then to 300 K in a few ps. VASP, in r²SCAN+rVV10 without spin, then relaxed each glass's atoms and volume at 0 K. Springs kept the hot anions from pairing. So fast a quench leaves more disorder than a real glass has, and the composition may really crystallise or unmix.", "cell": "Number 6 of 6. One cell's values scatter about the glass's.", "atoms_in_the_cell": {"Al": 10, "Hf": 16, "O": 63, "Si": 8}, "structure": {"method": "A learned potential's quench, last relaxed in r²SCAN+rVV10 by our DFT code.", "cubic_cell_side_angstrom": 10.599, "positions_angstrom": {"Al": [[0.63, 9.85, 6.08], [0.58, 1.35, 0.41], [8.79, 2.08, 2.38], [5.26, 9.64, 8.9], [3.63, 1.25, 7.12], [7.93, 9.7, 2.6], [9.61, 1.75, 5.25], [9.27, 6.17, 8.76], [5.05, 8.68, 1.22], [8.53, 3.86, 7.22]], "Hf": [[8.9, 0.36, 8.69], [2.73, 8.26, 3.22], [3.45, 0.61, 0.96], [3.71, 8.41, 6.61], [9.69, 7.51, 3.72], [3.7, 3.56, 10.32], [1.83, 5.26, 5.13], [4.85, 6.17, 4.39], [0.73, 2.98, 8.16], [5.49, 4.0, 6.71], [7.81, 8.45, 10.57], [0.39, 8.68, 0.77], [1.49, 3.34, 2.3], [7.69, 3.38, 9.86], [5.68, 6.34, 9.13], [7.89, 4.53, 3.9]], "O": [[4.27, 10.23, 7.53], [8.54, 5.76, 7.1], [5.84, 3.58, 0.34], [8.37, 0.48, 5.77], [3.06, 6.47, 6.53], [6.65, 9.44, 1.48], [7.73, 8.92, 4.13], [4.97, 1.58, 1.89], [7.37, 3.82, 5.81], [4.52, 7.1, 2.18], [10.35, 7.31, 8.05], [0.59, 0.88, 5.14], [7.15, 2.94, 2.71], [10.35, 1.69, 9.51], [1.73, 8.77, 7.07], [10.2, 10.34, 7.46], [9.94, 8.95, 5.25], [2.27, 1.34, 2.94], [2.21, 6.73, 8.79], [7.59, 1.79, 0.64], [2.88, 6.28, 3.75], [4.97, 7.96, 8.17], [4.35, 8.18, 4.77], [8.01, 2.2, 8.27], [8.99, 8.44, 1.82], [8.17, 6.45, 4.77], [6.19, 5.26, 3.35], [3.17, 4.53, 1.63], [0.33, 6.38, 4.74], [9.93, 2.89, 6.61], [4.97, 2.31, 7.31], [7.7, 6.9, 9.21], [7.75, 8.39, 6.59], [7.05, 9.84, 9.13], [2.12, 2.33, 0.55], [1.44, 3.61, 4.21], [4.23, 4.94, 8.16], [4.4, 9.71, 10.45], [3.29, 1.26, 5.41], [1.5, 4.62, 7.03], [1.27, 8.87, 9.64], [8.81, 0.48, 2.92], [6.04, 6.31, 6.26], [2.07, 1.7, 7.77], [9.41, 9.73, 10.27], [4.15, 1.69, 9.94], [4.22, 5.76, 10.47], [9.8, 6.71, 0.07], [9.25, 2.92, 3.96], [6.68, 4.51, 8.49], [2.27, 7.27, 1.22], [4.2, 4.49, 5.27], [2.13, 4.21, 9.21], [10.38, 2.29, 1.64], [1.33, 10.47, 0.93], [9.12, 5.81, 2.63], [0.73, 8.36, 2.81], [0.57, 4.87, 1.43], [8.6, 4.39, 0.68], [9.46, 4.34, 8.81], [5.92, 7.61, 0.06], [3.83, 9.58, 2.24], [2.11, 9.68, 4.72]], "Si": [[6.24, 2.42, 1.45], [3.46, 6.15, 1.26], [2.63, 5.41, 7.97], [8.39, 9.48, 5.51], [1.16, 7.92, 8.4], [9.72, 5.44, 1.14], [2.14, 0.77, 4.45], [7.62, 6.78, 6.25]]}}, "density": {"method": "The volume that VASP's r²SCAN+rVV10 gave after the learned potential's quench.", "known_error": "It was 4% from the measured density (root mean square) in 45 oxide glasses and dense films.", "g_per_cm3": 6.08}, "thermal_conductivity": {"method": "Calculated by the harmonic theory of Allen and Feldman, in r²SCAN+rVV10 without spin, by our plane-wave PAW DFT code. That relaxed the cell's atoms again at its volume, to 0.003 eV/Å, and found its force constants by perturbation theory, at 500 eV and Γ. They were interpolated to 4×4×4 wavevectors, with the long-ranged forces of the Born charges. A mode's diffusivity sums its couplings to the others by the heat flux, and we gave that sum's delta function a Gaussian's standard deviation of 1.4 meV, which is four spacings of the lower half of the modes. The modes have Bose–Einstein statistics, and the structure is frozen at every temperature. Anharmonicity, the long free paths of sound waves, any electrons' heat and a film's interfaces are left out.", "known_error": "It usually reads low, and it failed its check on films. For about 55 bulk oxide glasses at room temperature, it gave a median 0.8 of the measured value, and 0.65 to 1.1 for eight in ten. About a quarter of those were measured as diffusivities, which we multiplied by our own heat capacities. For 19 oxide and nitride films the median was 0.8 too, but that range was 0.5 to 1.6, and it predicted the changes between one laboratory's films no better than assuming none. In–Zn and In–Ga–Zn oxides read 0.45 to 0.75, and no oxide of Hf or Zr could be checked. Other temperatures are nearly unchecked, and the cold values can be much lower still, as Si₃N₄'s was at 100 K.", "at_300_k_w_per_m_k": 0.717, "along_x_y_and_z_at_300_k_w_per_m_k": [0.695, 0.744, 0.713], "by_temperature_w_per_m_k": {"100 K": 0.333, "150 K": 0.469, "200 K": 0.576, "250 K": 0.657, "300 K": 0.717, "400 K": 0.797, "500 K": 0.844, "600 K": 0.873}}, "dielectric_response": {"method": "Perturbation theory in r²SCAN+rVV10 by our DFT code, on a shifted 2×2×2 mesh, with the ions' part from the harmonic modes at Γ. One soft mode can dominate that part in a cell.", "known_error": "These weren't themselves checked against measurements. In 356 oxide cells both constants were a median 2% above those of a method in VASP, whose static constant erred by about 25% against measured oxides. That one was 1.6 to 1.8 times too high for five of nine films with much La or Zr, and only 0.4 to 0.6 of the four highest measured constants, those of Nb₂O₅, SrTa₂O₆, LaLuO₃ and a bismuth borate.", "electronic_dielectric_constant": 3.37, "static_dielectric_constant": 11.8, "mean_born_charges_e": {"Al": 2.95, "Hf": 4.66, "O": -2.08, "Si": 3.38}}, "run_times": ["r²SCAN+rVV10 relaxation, perturbation theory with a field and Allen–Feldman sums in our DFT code (97 atoms): 654 s on 16 vCPUs (AMD EPYC)."]}